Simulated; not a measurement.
{"formula": "Ti2PS10", "space_group": "P2_12_12", "property": "electric field gradients and quadrupole couplings", "method": {"name": "r²SCAN+rVV10", "program": "dft", "known_error": "In our tests on 74 crystals, 83 quadrupole couplings of various elements lay typically 10% from the measured ones, and within 25% four times in five, though small ones can be far off."}, "notes": ["The gradients are for atoms at rest. Vzz is the tensor's principal value of largest size. A coupling is the size of eQVzz/h, for the isotope's tabulated quadrupole moment Q (Stone, IAEA, INDC(NDS)-0833, 2021). A site's number counts its element's sites in the structure's order."], "caution": "Some of these results are doubtful; see the notes after them.", "values": {"sites": {"Ti1": {"Vzz_1e21_V_per_m2": -3.97, "asymmetry": 0.38, "Vzz_axis": "at 66° to its shortest bond (to S)", "isotope": "49Ti", "quadrupole_coupling_size_MHz": 23.7, "highest_NQR_line_MHz": 5.0}, "Ti2": {"Vzz_1e21_V_per_m2": -3.54, "asymmetry": 0.32, "Vzz_axis": "at 70° to its shortest bond (to S)", "isotope": "49Ti", "quadrupole_coupling_size_MHz": 21.2, "highest_NQR_line_MHz": 4.49}, "P": {"Vzz_1e21_V_per_m2": -3.0, "asymmetry": 0.9}, "S1": {"Vzz_1e21_V_per_m2": 13.8, "asymmetry": 0.12, "isotope": "33S", "quadrupole_coupling_size_MHz": 23.1, "highest_NQR_line_MHz": 11.6}, "S2": {"Vzz_1e21_V_per_m2": 21.2, "asymmetry": 0.31, "isotope": "33S", "quadrupole_coupling_size_MHz": 35.6, "highest_NQR_line_MHz": 18.1}, "S3": {"Vzz_1e21_V_per_m2": 19.9, "asymmetry": 0.1, "isotope": "33S", "quadrupole_coupling_size_MHz": 33.4, "highest_NQR_line_MHz": 16.7}, "S4": {"Vzz_1e21_V_per_m2": -23.7, "asymmetry": 0.79, "isotope": "33S", "quadrupole_coupling_size_MHz": 39.8, "highest_NQR_line_MHz": 21.9}, "S5": {"Vzz_1e21_V_per_m2": 17.1, "asymmetry": 0.69, "isotope": "33S", "quadrupole_coupling_size_MHz": 28.7, "highest_NQR_line_MHz": 15.4}, "S6": {"Vzz_1e21_V_per_m2": 20.0, "asymmetry": 0.05, "isotope": "33S", "quadrupole_coupling_size_MHz": 33.5, "highest_NQR_line_MHz": 16.7}, "S7": {"Vzz_1e21_V_per_m2": 19.6, "asymmetry": 0.06, "isotope": "33S", "quadrupole_coupling_size_MHz": 32.8, "highest_NQR_line_MHz": 16.4}, "S8": {"Vzz_1e21_V_per_m2": 16.9, "asymmetry": 0.69, "isotope": "33S", "quadrupole_coupling_size_MHz": 28.4, "highest_NQR_line_MHz": 15.3}, "S9": {"Vzz_1e21_V_per_m2": 19.6, "asymmetry": 0.08, "isotope": "33S", "quadrupole_coupling_size_MHz": 32.8, "highest_NQR_line_MHz": 16.4}, "S10": {"Vzz_1e21_V_per_m2": 20.1, "asymmetry": 0.06, "isotope": "33S", "quadrupole_coupling_size_MHz": 33.7, "highest_NQR_line_MHz": 16.8}}}, "structure": {"cell": {"a": 13.092, "b": 13.19, "c": 7.198}, "sites": [["Ti", "4c", 0.0727, 0.2384, 0.4281], ["Ti", "4c", 0.201, 0.7521, 0.4262], ["P", "4c", 0.0593, 0.6595, 0.1102], ["S", "4c", 0.0603, 0.6212, 0.389], ["S", "4c", 0.0661, 0.8205, 0.6437], ["S", "4c", 0.0686, 0.8828, 0.3829], ["S", "4c", 0.072, 0.5323, 0.9334], ["S", "4c", 0.0688, 0.2605, 0.0719], ["S", "4c", 0.1456, 0.3515, 0.6677], ["S", "4c", 0.1708, 0.1114, 0.5986], ["S", "4c", 0.1925, 0.731, 0.0677], ["S", "4c", 0.1982, 0.3789, 0.405], ["S", "4c", 0.2265, 0.1361, 0.3365]], "relaxed_in": "r²SCAN+rVV10", "starting_structure": "a guess, made by putting other elements into another crystal's structure, and relaxing or resizing it with learned potentials"}, "ground_state": {"method": "r²SCAN+rVV10", "program": "dft", "energy_above_hull_meV_per_atom": 8, "magnetic_order": "none"}, "notes_on_the_results": {"notes": ["Where the asymmetry is near 1, Vzz's sign and axis say little.", "The remaining notes are on the crystal's structure and ground state.", "At its size, the gap in r²SCAN+rVV10 is typically 20 to 40% too narrow, by our tests, and can be under half the real one."]}, "run_times": {"this_property": ["r²SCAN+rVV10 single point with electric field gradients (52 atoms, 32 k-points): 52 s on 16 vCPUs (AMD EPYC)."]}}